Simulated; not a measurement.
{"formula": "Rb3AcBi2O6", "space_group": "P-3m1", "property": "orbital make-up of the electronic states", "method": {"name": "r²SCAN, with Löwdin's projections of the states", "program": "our DFT code", "known_error": "In our tests on 61 crystals, our DFT code and VASP agreed within 0.05 eV on a centre and 1 point on a share nine times in ten, but another choice of orbitals often changes a share by 10 to 60% of itself, and typically moves a centre by 0.1 eV, or by 0.3 for an early metal's d and 0.7 for a metal's p."}, "notes": ["Our DFT code projects the states on free atoms' orbitals, made orthogonal by Löwdin's method, and our own script averages over energy, so counts and shares are approximate.", "A shell's centre is the mean energy of the middle 80% of its filled states, over all its element's atoms, and its marks are the means around their 10% and 90% points. Its count includes its share of the bonds, so a formally empty shell has one too.", "What a shell has below the lowest energy that is counted, as in the 2s bands of N, O and F, is left out, so its count can be short.", "Energies are from the valence-band top, and states are counted down to −12 eV, or −17 for Rb 4p and Bi 6s. A shell may have gaps between its marks, so its centre is a mean and needn't be a level. Weight in a distant band can pull a mark far out, and the centre too.", "The shares of the highest filled and the lowest empty state are means over any states that are degenerate with them. Those within 0.3 eV can differ, since a flatter band nearby can outweigh that state.", "The rest of the states lies in shells that aren't named, such as most elements' outer s, or in no orbital, as between the atoms. Most metals' empty p shells aren't projected on, so their neighbours' counts and shares take in part of that weight.", "The d shell of Ac is wide enough to take in part of the neighbours' states, so its weight in the filled states can be too high.", "The f shell of Ac is empty in the free atom, so its count is mixed in from other states, and its weight in the filled states depends much on the projection.", "These states are calculated without spin–orbit coupling, which would split Bi 6p and Rb 4p."], "structure": {"cell": {"a": 6.485, "c": 7.543}, "sites": [["Rb", "1a", 0, 0, 0], ["Rb", "2d", "1/3", "2/3", 0.3646], ["Bi", "2d", "1/3", "2/3", 0.8345], ["Ac", "1b", 0, 0, 0.5], ["O", "6i", 0.176, 0.824, 0.6978]], "relaxed_in": "r²SCAN", "starting_structure": "a calculated one from the Alexandria database"}, "values": {"filled_shells": {"Rb 4p": {"electrons_per_atom": 5.9, "centre_eV": -9.68, "lower_mark_eV": -9.8, "upper_mark_eV": -9.6}, "Bi 6s": {"electrons_per_atom": 1.4, "centre_eV": -8.09, "lower_mark_eV": -9.5, "upper_mark_eV": -3.6}, "Bi 6p": {"electrons_per_atom": 1.8, "centre_eV": -2.47, "lower_mark_eV": -4.4, "upper_mark_eV": -0.9}, "Ac 6d": {"electrons_per_atom": 1.3, "centre_eV": -1.88, "lower_mark_eV": -5.9, "upper_mark_eV": -0.8}, "Ac 5f": {"electrons_per_atom": 0.6, "centre_eV": -1.29, "lower_mark_eV": -5.7, "upper_mark_eV": -0.4}, "O 2p": {"electrons_per_atom": 5.0, "centre_eV": -1.29, "lower_mark_eV": -3.4, "upper_mark_eV": -0.4}}, "shares_within_0.3_eV_of_the_valence_band_top_percent": {"O 2p": 77, "Bi 6p": 8, "Bi 6s": 5, "Ac 5f": 2, "Ac 6d": 1, "the rest": 7}, "shares_within_0.3_eV_of_the_conduction_band_bottom_percent": {"Bi 6p": 44, "O 2p": 19, "Ac 6d": 2, "Bi 6s": 1, "Ac 5f": 1, "the rest": 34}, "shares_of_the_highest_filled_state_percent": {"O 2p": 71, "Bi 6p": 13, "Bi 6s": 6, "Ac 5f": 3, "the rest": 8}, "shares_of_the_lowest_empty_state_percent": {"Bi 6p": 43, "O 2p": 17, "Ac 6d": 1, "the rest": 39}}, "ground_state": {"method": "r²SCAN", "program": "our DFT code", "energy_above_hull_meV_per_atom": 0, "magnetic_order": "none"}, "notes_on_the_results": {"notes": ["The highest energy at which Rb 4p holds most of the states is −9.49 eV, and the next band begins 0.80 eV above that.", "The remaining notes are on the crystal's structure and ground state.", "Without spin–orbit coupling, a wide gap in r²SCAN of an oxide of Bi is typically within about 10% of the measured edge of absorption."]}, "run_times": {"this_property": ["Our DFT code, r²SCAN single point with density of states (12 atoms, 100 k-points, 800-point k-mesh for the density of states): 10 s on 16 vCPUs (AMD EPYC)."]}}